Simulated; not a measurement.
{"formula": "Fe3Ni12Ru", "space_group": "P4/mmm", "property": "magnetic ground state among collinear orders", "method": {"name": "r²SCAN", "program": "dft", "known_error": "On metals of V to Ni other than oxides and halides in our tests, it told rightly whether a magnet has a net moment or is an antiferromagnet in 82 of 96, made strong magnets' net moments 14% too large on average, and gave moments to 13 of 22 that have no magnetic order. Its competing phases and elements may have used any of our builds. Put on one zero, their energies agreed within 0.13 meV per atom in nine of ten, but about one magnetic run in fifty ended in another state."}, "notes": ["The moments are spins alone, and a site's is that within a sphere whose radius is about 0.4 of its atom's shortest bond.", "A label such as Fe1 counts that element's sites, in the structure's order.", "Moments that are too large can reverse the polarisation's sign, as they do in iron.", "r²SCAN puts the magnetic metals Cr, Fe and Co too low in energy beside many of their compounds, so one that has been made can seem unstable, most of all where that element is among its competing phases.", "In our tests r²SCAN made most magnetic metals' net moments too large, a few by over half. A weak moment can be several times too large, and even a large one may not be real."], "caution": "Some of these results are doubtful; see the notes after them.", "structure": {"cell": {"a": 3.539, "c": 14.128}, "sites": [["Fe", "1a", 0, 0, 0], ["Fe", "2g", 0, 0, 0.2465], ["Ni", "1c", 0.5, 0.5, 0], ["Ni", "1d", 0.5, 0.5, 0.5], ["Ni", "2h", 0.5, 0.5, 0.2474], ["Ni", "4i", 0, 0.5, 0.1235], ["Ni", "4i", 0, 0.5, 0.3707], ["Ru", "1b", 0, 0, 0.5]], "relaxed_in": "r²SCAN", "starting_structure": "a calculated one from the Alexandria database"}, "values": {"magnetic_order": "ferromagnetic", "kind_of_order_is_decided_in_this_method": true, "net_moment_μB_per_formula_unit": 20.36, "magnetisation_T": 1.34, "site_moments_μB": {"Fe1": 3.2, "Fe2": 3.2, "Ni1": 0.79, "Ni2": 0.91, "Ni3": 0.83, "Ni4": 0.81, "Ni5": 0.87, "Ru": 1.7}, "spin_polarisation_at_fermi_level_percent": -54, "list_of_orders": [{"order": "parallel spins", "energy_meV_per_magnetic_atom": 0}, {"order": "spins opposed in half of the Fe1–Fe2 pairs at 3.48 Å, none of the Fe1–Fe1 pairs at 3.54 Å and half of the Fe2–Ru pairs at 3.58 Å", "energy_meV_per_magnetic_atom": 51}, {"order": "spins opposed in all of the Fe1–Fe2 pairs at 3.48 Å, none of the Fe1–Fe1 pairs at 3.54 Å and none of the Fe2–Ru pairs at 3.58 Å", "energy_meV_per_magnetic_atom": 51}]}, "ground_state": {"method": "r²SCAN", "program": "dft", "energy_above_hull_meV_per_atom": 28}, "notes_on_the_results": {"notes": ["By their coarse meshes of k-points, the list's energies can be several meV off.", "The polarisation is averaged over about 0.1 eV, and is negative since it favours the minority spin.", "This is the lowest state found from 15 collinear starts. The list's distances and energies, per Fe or Ni or Ru atom, are from rougher runs with fewer k-points, on the structure relaxed from parallel spins. With the two compared states relaxed and with the full k-points, the best other state lies 53 meV per Fe or Ni or Ru atom higher. The list leaves out further states, from +105 up.", "The ground state leaves out spin–orbit coupling, which is strong on Ru, and can change or remove the moments, and with them the order and any gap."]}}